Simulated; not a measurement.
{"property": "adsorption energy", "adsorbate": "SiBr4", "adsorbate_name": "silicon tetrabromide", "adsorbate_formula": "Br4Si", "surface": "bare CoSi₂(111), ending in a Si–Co–Si trilayer", "series": ["Adsorption of the compounds SiX4 on bare CoSi₂(111), ending in a Si–Co–Si trilayer, changing the ligands", "Adsorption of SiBr4 on bare silicides and aluminides, changing the compound"], "definition": "The energy of the slab with one adsorbate, less those of the relaxed clean slab and the free adsorbate, so that a negative one means binding. It has no zero-point, thermal or spin–orbit term.", "method": "Plane-wave PAW DFT, with a dipole correction and Gaussian smearing of 0.2 eV, extrapolated to none. r²SCAN+rVV10 relaxed the slabs at a cutoff of 570 eV with a shifted 3×3 mesh. rev-vdW-DF2 and vdW-DF2 each relaxed the lowest structure and its references again, with no search of its own (so a looser form may be lower in it) and with the slab scaled to its own lattice, at 510 eV (570 for vdW-DF2). The free adsorbate is in a box, at Γ with 0.01 eV of smearing. The DFT code's cutoffs are the middle of a smooth edge, and its single points have its search for lower electronic states. The slab's runs have no spin.", "slab": "The slab was cut from the bulk crystal, with 3 Si–Co–Si trilayers. The lowest is held at the bulk's places. Its cell has 54 Si and 27 Co, and one adsorbate on one side, which is 0.91 per nm².", "search": "The learned potential PET-MAD with D3 and another learned potential proposed poses from 208 starts and 48 further moves. DFT took a few steps in 13 trials, and went on to relax 5. The search was for the whole molecule, and didn't look for its reactions, whose products may lie much lower. Starts were put in contact, so a barrier may lie between the gas and a structure here.", "known_errors": "This sort of face wasn't checked against measurements. On others r²SCAN+rVV10 mostly bound small adsorbates too strongly, with mean errors of 23% for atoms, radicals and CO on bare metals, 31% for other molecules there and 41% on bare conducting compounds. Against the RPA on its own structures, on Cu, Ru, Mo and TiN, r²SCAN+rVV10 bound molecules more strongly by 0.42 eV on average (44%, in 38 cases), and atoms and radicals by 0.45 eV (12%, in 17). rev-vdW-DF2 did so by 21% and 13%. In 70 random cases, two searches that were at least as thorough as this one differed by over 0.05 eV in five (by up to 1.2 eV, or about 50%), and in a sixth only one of them found a minimum with the molecule whole. So a lower structure is missed in a few per cent or more. In 25 cases, 1.3 to 2 times the area moved the energy by 0.02 eV on average (1%), and 0.19 at most. On ten metallic faces two more held layers moved CO's and O's energies by 0.06 eV on average (2%), and by 0.13 at most.", "adsorption_energy_eV": {"r²SCAN+rVV10": -0.51, "rev-vdW-DF2": -0.48, "vdW-DF2": -0.46}, "agreement": "The 3 functionals agree on the sign. They span 0.05 eV, or 10% of r²SCAN+rVV10's value.", "lower_product_from_another_start": {"about": "So in r²SCAN+rVV10 the whole adsorbate is at best metastable. The barrier to this wasn't calculated and may be high, and other products may lie lower.", "binding": "It is split into Br2Si (bonded to the surface's Co and Si) and 2 × Br (bonded to the surface's Co and Si). Within the adsorbate 2 Br–Si bonds opened.", "energy_from_the_same_zero_eV": {"r²SCAN+rVV10": -2.23, "rev-vdW-DF2": -1.9, "vdW-DF2": -0.78}}, "log10_of_the_desorption_rate_per_s": {"about": "Only an estimate, which takes the binding energy for the barrier. Its prefactor of 1e16 per second is assumed, and could be off by two or three powers of ten. Each 0.1 eV of error in the energy is about another, and r²SCAN+rVV10 mostly binds too strongly, so the true rate is probably higher, and may lie outside the range. A reaction may come first.", "150 °C": {"r²SCAN+rVV10": 10, "range_over_the_functionals": [10, 11]}, "300 °C": {"r²SCAN+rVV10": 12, "range_over_the_functionals": [12, 12]}}, "in_r²SCAN+rVV10": {"geometry": {"about": "A bond here is a distance within 0.4 Å of the sum of two covalent radii, or 0.3 Å with H.", "binding": "No atom of it is within bonding distance of the surface, and it has no ordinary hydrogen bond.", "pair_that_comes_nearest_to_a_bond_ang": {"adsorbate Br to surface Si": 3.94}, "height_of_its_lowest_Br_over_the_outermost_Si_ang": 3.32, "its_most_changed_bonds_free_and_adsorbed_ang": {"Br–Si": [[2.194, 2.197], [2.194, 2.197], [2.194, 2.197], [2.194, 2.192]]}, "largest_move_in_the_slab_but_for_H_ang": {"Co": 0.03}, "shortest_distance_to_its_periodic_images_ang": 7.67}, "parts_of_the_energy_eV": {"straining_the_slab": 0.0, "straining_the_adsorbate": 0.0, "joining_the_two_in_those_shapes": -0.51}, "rVV10's_term_within_the_whole_eV": -0.38, "bader_charges_e": {"net_on_the_adsorbate's_atoms": -0.03}, "dipole_of_the_free_adsorbate_debye": 0.01, "work_function_clean_and_covered_eV": [5.33, 5.18], "vibrations": {"about": "Harmonic and unscaled. The slab is fixed. Modes against the surface are rough, and those under 100 cm⁻¹ aren't listed.", "free_per_cm": [489, 486, 486, 244, 134, 134, 134], "adsorbed_per_cm": [490, 474, 474, 242, 133, 133, 133], "change_of_zero_point_energy_on_adsorption_eV": 0.0}, "structure": {"about": "In Å, from the slab's nearest atom, with z along the outward normal.", "cell_ang": [[11.259, 0.0, 0.0], [-5.629, 9.75, 0.0], [0.0, 0.0, 29.0]], "adsorbate": ["Si -1.86 1.08 4.07", "Br -1.86 -0.99 3.33", "Br -1.86 1.08 6.27", "Br -0.07 2.12 3.33", "Br -3.66 2.11 3.34"], "nearest_atoms_of_the_slab": ["Si 0.00 0.00 0.00", "Si -3.75 0.00 0.00", "Si -1.87 3.25 0.00", "Si 1.88 3.25 0.02", "Si -1.87 -3.25 0.02", "Si -5.63 3.25 0.02", "Co -1.87 1.08 -0.67", "Co 0.01 -2.17 -0.64", "Co 1.88 1.08 -0.64", "Co 0.00 4.33 -0.64"]}}, "as_the_other_functionals_relaxed_it": {"rev-vdW-DF2": {"lattice_longer_by_percent": 0.8, "distance_from_its_Br_to_Si_ang": 3.94}, "vdW-DF2": {"lattice_longer_by_percent": 3.1, "distance_from_its_Br_to_Si_ang": 4.14}}, "orbital_levels_from_the_vacuum_eV": {"about": "An empty level within 1.2 eV of the vacuum is left out.", "r²SCAN+rVV10": {"free_adsorbate": {"highest_filled": -7.7, "lowest_empty": -2.33}}}, "runs_below": "They are those on the slab with its adsorbate, and any that ran out of memory. The references' had like inputs, and are left out with their warnings. The first steps were stopped after six on purpose, which the DFT code can call a failure.", "run_times": ["relaxations with a learned potential, and not DFT (86 atoms): 24 s on one shared H100.", "search for poses with the learned potential PET-MAD-S 1.6.0 and D3 (86 atoms): 905 s on 16 vCPUs (Intel Xeon).", "r²SCAN+rVV10 first steps from several poses in the DFT code, 4 runs (86 atoms): 746 to 3,333 s each on 8 vCPUs (AMD EPYC, Intel Xeon).", "r²SCAN+rVV10 relaxation, 4 runs (86 atoms): 144 to 721 s each on 8 vCPUs (AMD EPYC, Intel Xeon).", "r²SCAN+rVV10 forces at displaced structures, for vibrations, in the DFT code (86 atoms): 3,958 s on 8 vCPUs (Intel Xeon).", "r²SCAN+rVV10 single point, 3 runs (86 atoms): 441 to 1,115 s each on 8 vCPUs (Intel Xeon).", "rev-vdW-DF2 relaxation, 2 runs (86 atoms): 414 to 470 s each on 8 vCPUs (Intel Xeon).", "rev-vdW-DF2 single point, 2 runs (86 atoms): 67 to 87 s each on 8 vCPUs (AMD EPYC, Intel Xeon).", "vdW-DF2 relaxation, 2 runs (86 atoms): 508 to 651 s each on 8 vCPUs (Intel Xeon).", "vdW-DF2 single point, 2 runs (86 atoms): 185 to 261 s each on 8 vCPUs (Intel Xeon)."]}